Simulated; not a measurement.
{"step": "Ni(CO)4* → Ni(CO)3* + CO*", "covered_by": "CH3*, 6 in the cell, or 5.2 a nm²", "face": "NiSi₂(111)", "about": "Part of a network of reactions for the thermal atomic layer deposition of NiSi2 on itself. The slab was cut from the crystal at rev-vdW-DF2's lattice (a = 5.437 Å), and is 10.9 Å thick, with its lowest 50% of atoms held and Si outermost. In rev-vdW-DF2 it had the lowest surface energy of 18 endings of 9 low-index faces that aren't polar, each in its smallest cell, at chemical potentials midway between those of the film's equilibria with its two neighbouring solids. In rev-vdW-DF2's tests of this slab with Cl, CO and an adatom, a finer k-mesh than the energies' moved an energy of adsorption by up to 0.02 eV (2.5%), a wider cell (where the site was the same) by 0.009 eV (1.1%), and more held layers by 0.01 eV (1.2%), where the percentages are of those energies' mean size.", "method": "Plane-wave PAW DFT in our DFT code. rev-vdW-DF2 made the structures and vibrations, from starts that learned potentials proposed, and r²SCAN+rVV10, optB88-vdW and RPBE are single points on those structures. optB88-vdW is close kin to rev-vdW-DF2, so their agreement shows little. RPBE has no dispersion, so it binds large fragments too weakly, to the slab and to each other. A star marks what is adsorbed. Energies are electronic, with no zero-point energy unless they say so. PET-MAD ran with D3 dispersion. The slab is Ni36Si72, with its lowest 54 atoms held, in a cell of 1.15 nm² by 30 Å, with a dipole correction. Its k-mesh is 2×2 shifted for structures and 3×3 shifted for energies, which are extrapolated from a Gaussian smearing of 0.2 eV. Each energy had a search for lower electronic states. rev-vdW-DF2's also tested for a magnet, and the other methods have spin only where it found one. In a bond or a structure the slab's atoms are marked (s) and the layer's (l), and z is from the slab's highest atom under the layer alone. Atoms count as bonded within 1.22 times the sum of their covalent radii plus 0.1 Å, and hollows of different stacking aren't told apart. Wavenumbers are with the slab held still, so by the reduced mass the stretch of a bond to one of its atoms is too low, by up to about half where that atom is much the lighter. The layer is held still too, so the stretch of a heavy atom's bond to one of its light atoms can be several times too low. The layer's copies are spectators, and whatever the equation names is added to them. Every structure has that same count, which stay whole on the slab but are arranged anew, and its energy is taken against the layer alone, as its own search arranged it, which needn't be the lowest way. What is added can squeeze the spectators into the rest of a small cell, which can cost more than on a wide face at this coverage. Only a metal atom that is added, bare or in a complex, may bond to spectators, and not if one of its ligands is their like. Any other bond to one counts as another species, and so as another step. Whether such a layer would form, or last at a process's temperature, isn't tested here. Each reactant and product is at its lowest found, in a cell of its own with the whole layer. But Ni(CO)4* was sought by landing the free molecule, so a lower form may lie behind a barrier. A path may pass through such a form, and the values still count from the given one.", "the_layer_alone_in_rev-vdW-DF2": {"copies_by_their_bonds": {"C to 1 Si": 6}}, "search": "The learned potential PET-MAD began 18 scans and 40 guesses with the bonds half made, tried tops in 64 further arrangements of the spectators, and refined the lowest. DFT tried 2 of its lowest paths, and a lower one may exist. Moves between sites, of the spectators too, are taken to be faster than the step.", "known_errors": ["Against 15 barriers of small molecules on Ru, Rh, Ir and NiAl, derived from measurements (three are those of functionals that match molecular beams, one of them RPBE), the mean absolute error was 0.41 eV (46% of the mean size) in rev-vdW-DF2, 0.50 (55%) in r²SCAN+rVV10, 0.35 (39%) in optB88-vdW and 0.16 (18%) in RPBE. On average rev-vdW-DF2 put the 7 from the gas 0.56 eV (77%) too low, the 5 splittings on the surface 0.29 eV (31%) too low and the 3 recombinations 0.28 eV (22%) too high. In rev-vdW-DF2, 29 differences between them of over 0.2 eV (0.87 on average) were 58% off, and 86% had the right sign. So rev-vdW-DF2 missed our pass mark (0.2 eV and 25%, with differences under 50% off and 85% right in sign). RPBE met it. Trends between faces are barely tested. No measured case had a halogen, a precursor or a large ligand, or was on Mo or a silicide.", "In all 26 whole reactions that were checked against tabulated enthalpies (of metal halides, carbonyls and RuO₄), all four methods put the way from the gaseous precursor to the film too far uphill, by a mean 1.6 to 1.9 eV a molecule (47% to 57% of the mean size). Their spread doesn't show this error, and how it's shared among the steps is unknown.", "That check is of clean faces. Among spectators only two values were checked, water's binding among O on Ru and CO's barrier to burning among O on Rh (with 0.44 of a layer, against the measured 0.5), and the mean absolute error was 0.18 eV (20% of the mean size) in rev-vdW-DF2, 0.33 (37%) in r²SCAN+rVV10, 0.18 (21%) in optB88-vdW and 0.27 (30%) in RPBE. These are too few for a pass.", "A lower arrangement may exist. A fragment that is no step's reactant has seldom had such a start.", "Of 161 random states and tops on covered faces, a search twice as long from another seed found one lower by over 0.1 eV for 29 (18%), by 1.12 eV at most, and only a higher one for 25. It found one for 1 of the 2 that had none.", "In 14 random cases with no spin in the narrower cells, VASP's r²SCAN+rVV10 gave the saddles' heights over their two ends within 0.008 eV of this program's on average (1.0% of their mean size), and 0.04 eV at worst."], "outcome": "The top is a saddle that was converged on DFT's forces, with a negative curvature along its mode. DFT relaxations from its two sides gave the structures before and after it. Those could stop at 0.05 eV/Å, so either may be a shelf and no true minimum.", "top_above_the_reactants_eV": {"covered": {"rev-vdW-DF2": 0.55, "r²SCAN+rVV10": 0.37, "optB88-vdW": 0.68, "RPBE": 1.55, "range": "1.18 eV, 150% of their mean size (0.31 eV without RPBE)"}, "clean": {"rev-vdW-DF2": 0.44, "r²SCAN+rVV10": 0.42, "optB88-vdW": 0.51, "RPBE": 0.98}}, "top_above_the_free_molecule_eV": {"covered": {"rev-vdW-DF2": 0.19, "r²SCAN+rVV10": -0.06, "optB88-vdW": 0.15, "RPBE": 1.88, "range": "1.94 eV, 340% of their mean size (0.25 eV without RPBE)", "signs": "differ"}, "clean": {"rev-vdW-DF2": 0.07, "r²SCAN+rVV10": -0.01, "optB88-vdW": 0.01, "RPBE": 1.18}}, "rise_of_the_top_from_the_clean_face_eV": {"rev-vdW-DF2": 0.13, "r²SCAN+rVV10": -0.05, "optB88-vdW": 0.14, "RPBE": 0.7, "range": "0.75 eV, 294% of their mean size (0.19 eV without RPBE)", "signs": "differ"}, "rates": {"about": "By transition-state theory, at kT/h over the highest in free energy of the top and the two sides, with no tunnelling, diffusion or count of equivalent paths. Where two fragments meet, a constant is per site, and is to be multiplied by both coverages. The adsorbate's atoms vibrate harmonically on a rigid slab, with imaginary modes and those under 50 cm⁻¹ raised to that, which understates the entropy of what is loosely bound. They leave out the layer's own vibrations and the entropy of its arrangements. The products apart have no energy here, so no rise to them is counted.", "°C": [200, 300, 400], "forward": {"rev-vdW-DF2_zero_point_change_to_the_top_eV": -0.05, "rev-vdW-DF2_prefactor_over_the_top_at_300_°C_per_s": "4.7e+10", "log10_rate_constant_per_s": {"rev-vdW-DF2": [5.4, 6.3, 6.9], "r²SCAN+rVV10": [7.3, 7.9, 8.3], "optB88-vdW": [4.0, 5.2, 6.0], "RPBE": [-5.2, -2.5, -0.5], "range": [12.5, 10.4, 8.8], "range_without_RPBE": [3.3, 2.7, 2.3]}}, "from_the_gas": {"about": "Of an ideal gas that is trapped at every collision, and then either leaves or takes this step, on 15 sites a nm². It assumes a free way to where the path begins, which may be a ready hole in the layer, so the real chance may be orders of magnitude lower.", "collisions_per_site_and_s_at_10_Pa": [6200.0, 5600.0, 5200.0], "log10_chance_per_collision_if_the_way_in_is_free": {"rev-vdW-DF2": [-7.5, -7.0, -6.7], "r²SCAN+rVV10": [-4.8, -4.8, -4.8], "optB88-vdW": [-7.0, -6.6, -6.3], "RPBE": [-25.4, -21.8, -19.3], "range": [20.6, 17.0, 14.5], "range_without_RPBE": [2.7, 2.2, 1.9]}}}, "in_rev-vdW-DF2": {"apart": {"Ni(CO)4*": "it lies clear of the slab"}, "along_the_path": {"before": {"eV_against_the_top_on_the_structures_mesh": -0.04, "parting_Ni1–C8_Å": 2.03, "bonded": "Ni to 1 Ni; C to 1 Si (×3)"}, "top": {"eV_against_the_top_on_the_structures_mesh": 0.0, "parting_Ni1–C8_Å": 2.37, "bonded": "Ni to 1 Ni and 2 Si; C to 1 Si (×3)"}, "after": {"eV_against_the_top_on_the_structures_mesh": -0.12, "parting_Ni1–C8_Å": 3.06, "bonded": "Ni to 1 Ni and 2 Si; C to 1 Si (×3)"}}, "at_the_top": {"bonds_to_the_slab_Å": {"Ni1–Ni(s)": [2.55], "Ni1–Si(s)": [2.78, 2.82], "C2–Si(s)": [1.95], "C4–Si(s)": [1.96], "C8–Si(s)": [1.85]}, "own_bonds_Å": {"Ni1–C2": 1.96, "C2–O3": 1.19, "Ni1–C4": 1.95, "C4–O5": 1.19, "Ni1–C6": 1.77, "C6–O7": 1.15, "C8–O9": 1.18}, "bader_charge_e": -1.83, "bader_charges_e": {"Ni1": 0.41, "C2": 0.35, "O3": -1.07, "C4": 0.37, "O5": -1.07, "C6": 1.01, "O7": -1.08, "C8": 0.32, "O9": -1.07}, "work_function_eV": {"the_layer_alone": 4.17, "with_it": 4.67}, "wavenumbers_cm-1": "105i 39 60 61 66 70 93 113 142 228 234 281 320 327 333 336 343 365 389 418 461 500 513 1716 1731 1760 2050", "to_the_nearest_spectators_Å": ["O3–H(l) 2.27", "O9–H(l) 2.39", "O5–H(l) 2.66"], "structure_Å": "Ni1 0.00 0.00 1.68; C2 -1.53 -1.22 1.83; O3 -2.05 -1.71 2.78; C4 1.63 -1.06 1.85; O5 2.21 -1.46 2.81; C6 -0.08 0.36 3.41; O7 -0.13 0.54 4.54; C8 0.08 2.37 1.74; O9 0.12 3.02 2.72; Ni(s) 0.03 0.09 -0.87; Si(s) 1.94 -1.05 -0.08; Si(s) -1.88 -1.05 -0.08; Si(s) 0.03 2.27 -0.11; H(l) -3.41 -3.46 2.27; H(l) -1.27 4.93 2.33; H(l) 4.82 -1.26 2.32"}}, "notes": ["The two faces' tops are bound in unlike ways, so their difference includes a change of path.", "In RPBE the reactant lies above the free molecule at this structure, so barriers and rates from that state mean little there."], "doubts": ["The barrier to getting through the layer from the gas has no estimate here, and may be what limits this step."], "run_times": ["a search for a fragment's layers with the learned potential PET-MAD (180 atoms): 7,710 s on 16 vCPUs (AMD EPYC).", "anneals by molecular dynamics, and relaxations with a learned potential, and not DFT (132 atoms): 97 s on one shared H100.", "relaxations with a learned potential, and not DFT (132 atoms): 1 s on one shared H100.", "rev-vdW-DF2 relaxation of a slab in our DFT code, 3 runs (132 atoms): 87 to 113 s each on 16 vCPUs (AMD EPYC).", "rev-vdW-DF2 single point on a slab in our DFT code, with a search for lower electronic states, 4 runs (132 to 141 atoms): 112 to 575 s each on 16 vCPUs (AMD EPYC, Intel Xeon).", "a search for a fragment's poses with the learned potential PET-MAD (117 atoms): 2,075 s on 16 vCPUs (Intel Xeon).", "a search for a step's saddles with the learned potential PET-MAD, 2 runs (117 to 141 atoms): 3,321 to 3,705 s each on 16 vCPUs (AMD EPYC).", "a search for a fragment's poses among spectators with the learned potential PET-MAD (141 atoms): 957 s on 16 vCPUs (Intel Xeon).", "rev-vdW-DF2 search for a saddle and its ends in our DFT code, with the learned potential PET-MAD choosing the steps (141 atoms): 1,643 s on 16 vCPUs (AMD EPYC).", "r²SCAN+rVV10 single point on a slab in our DFT code, with a search for lower electronic states, 2 runs (132 to 141 atoms): 295 to 487 s each on 16 vCPUs (Intel Xeon).", "optB88-vdW single point on a slab in our DFT code, with a search for lower electronic states, 2 runs (132 to 141 atoms): 121 to 144 s each on 16 vCPUs (Intel Xeon).", "RPBE single point on a slab in our DFT code, with a search for lower electronic states, 2 runs (132 to 141 atoms): 51 to 96 s each on 16 vCPUs (AMD EPYC, Intel Xeon).", "rev-vdW-DF2 force constants of an adsorbate by finite differences in our DFT code, 2 runs (141 atoms): 533 to 592 s each on 16 vCPUs (AMD EPYC)."]}